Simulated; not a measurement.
{"material": "amorphous SiO₂/largely crystalline HfO₂ with an oxide layer of 75% Lu and 25% V", "family": "dipole layers between amorphous silica and largely crystalline hafnia", "design": {"dopant": "Lu", "codopant": "V", "share": 25}, "added_cations_1e14_per_cm2": {"Lu": 5.44, "V": 1.81}, "method": "Learned potentials made this structure. NEP89 quenched the two films, and PET-MAD relaxed them, and then, with every mass set to 25 u, melted the middle of the stack at 5000 K, held it at 3200 K for 4.5 ps, cooled it to 1400 K in 9 ps and then to 100 K, and relaxed it. r²SCAN at 500 eV (PAW, Γ point, dipole correction) then relaxed it for up to 12 steps, towards 0.12 eV/Å. Atoms tagged 0 stayed where the potentials put them, and those tagged 2 moved as one body. The undoped stacks' and crystalline oxides' values were calculated beforehand in the DFT code, with the same PAW files. A threshold shift is the vacuum step of a blank, which is the same stack with a layer of HfO₂, less this stack's.", "check_against_measurements": "This method missed its check: for six elements, differences between mean shifts were 0.32 V off, where 0.25 was allowed and predicting no change gives 0.44. That supports a large change's direction, and not its size. The other quantities are unchecked. No measured shift was compared for Lu. No measured shift was compared for V.", "limits": "There is no silicon channel, gate metal or fixed charge, and the layer was put at the interface by hand. The potentials have no explicit long-range electrostatics. PET-MAD's energies favour large dipoles more than r²SCAN's do, so it probably exaggerates differences between layers. The slab's free faces can set its gap. The melt's height is fixed by an assumed volume for each oxide, which the added thickness mostly repeats.", "note": "This is one small glass. Its step scatters from glass to glass by 0.6 to 1.2 V, depending on the layer, so only the mean of many is a prediction. A state's shares are as the DFT code divides it among the atoms, and another division would give other shares.", "zero_of_the_shifts": "The blank only adds HfO₂ to HfO₂, which should shift nothing, yet its vacuum step lies 0.26 ± 0.05 V from that of the stack with no layer, for an unknown cause. So the zero of these shifts is unsure by about that much, and those from the blank were mostly more negative than the measured ones. This layer's mean shift is negative from the blank and positive from the stack with no layer, so the calculation doesn't show which way it moves a threshold.", "threshold_shift_of_all_cells_V": {"mean": -0.107, "standard_error": 0.081, "cells": 127, "mean_from_the_stack_with_no_layer": 0.166}, "r2SCAN": {"vacuum_step_hafnia_less_silica_eV": -1.813, "slab_gap_eV": 2.794, "highest_filled_state_shares": {"O": 0.85, "Si": 0.0, "Hf": 0.01, "Lu": 0.14, "V": 0.0}, "lowest_empty_state_shares": {"O": 0.27, "Si": 0.0, "Hf": 0.03, "Lu": 0.01, "V": 0.69}, "threshold_shift_V": 0.584, "largest_force_left_eV_per_angstrom": 0.169, "dopants": {"Lu": {"effective_coordination_number": 4.62, "oxygen_bond_angstrom": 2.189, "share_of_its_oxygens_on_Si": 0.15, "share_of_its_oxygens_on_Hf": 0.81}, "V": {"effective_coordination_number": 3.7, "oxygen_bond_angstrom": 1.703, "share_of_its_oxygens_on_Si": 0.25, "share_of_its_oxygens_on_Hf": 0.5}}, "Si_O_Si_bridges": 44, "oxygens_on_one_Si": 8, "O_O_bonds": 0}, "structure_from_the_learned_potentials": {"cell_angstrom": [10.5, 10.5, 29.0], "elements": "O Si O O Si Si O O O O O Si O Si O Si O O Si O O O O Si Si O Si O Si O Si O O O Si Si O O Si O O O Si O Si O Si Si Si O O O Si Si O O O Si O O O O O O O Si O O O O O O O O O Hf Hf O O O O O O O O Hf O O O O O O O Hf O O O O O O Hf Hf O O O O Hf O Hf Hf O O O Hf Hf O O O O Hf O O O Hf O Hf O O O Hf Hf Hf O Hf O Hf O Hf Hf Hf Hf O O Hf O O O O Lu O Lu O O O Lu O Lu O O Lu O O V V Lu O", "tags": "1000001100100110001011011011110010101011100100010011000011100010000010102122111222221221122212122111122111111221111212211121222222222211112211111111111111111111111111", "positions_angstrom": [[8.365, 9.406, 9.484], [5.124, 1.172, 6.093], [5.323, 3.706, 8.431], [8.865, 1.651, 5.796], [7.66, 2.62, 6.314], [10.136, 1.412, 6.766], [7.116, 4.472, 11.65], [4.006, 0.592, 10.053], [8.237, 4.099, 6.062], [4.528, 6.225, 8.437], [9.791, 6.68, 12.405], [8.641, 9.618, 7.923], [7.549, 8.554, 5.071], [3.91, 2.639, 13.012], [2.693, 3.031, 12.029], [0.167, 6.698, 8.457], [8.772, 8.165, 7.221], [3.753, 8.69, 8.898], [2.987, 10.075, 9.296], [9.89, 0.076, 7.644], [8.926, 3.16, 10.254], [3.396, 2.258, 14.512], [0.75, 8.021, 7.66], [0.612, 6.536, 11.478], [0.412, 10.454, 11.139], [2.434, 0.303, 7.956], [7.134, 8.92, 10.442], [7.698, 8.116, 11.7], [2.102, 3.897, 10.786], [3.302, 4.396, 9.838], [5.025, 7.752, 8.481], [9.002, 6.321, 5.252], [6.428, 2.236, 10.21], [10.246, 2.674, 7.794], [9.077, 8.137, 12.536], [6.013, 2.256, 8.628], [8.939, 8.484, 14.07], [3.163, 4.462, 7.033], [10.183, 2.468, 9.485], [1.14, 5.022, 11.39], [6.371, 10.247, 10.946], [3.552, 1.296, 5.712], [1.809, 5.321, 6.731], [1.046, 0.538, 12.572], [9.44, 5.14, 6.28], [1.423, 5.681, 8.284], [2.34, 0.419, 6.347], [7.568, 2.96, 11.17], [8.935, 7.883, 5.612], [7.305, 10.165, 7.198], [1.738, 9.833, 10.37], [1.07, 9.758, 15.141], [4.047, 4.688, 8.425], [1.264, 8.144, 6.111], [5.156, 1.198, 7.73], [0.493, 4.634, 6.011], [6.181, 7.947, 9.578], [4.87, 0.161, 11.388], [10.15, 0.961, 10.154], [9.471, 5.82, 7.758], [0.996, 1.225, 5.941], [10.416, 8.448, 5.208], [4.848, 3.946, 13.197], [2.024, 6.709, 5.865], [6.22, 2.295, 5.602], [6.49, 9.203, 6.15], [7.465, 2.416, 7.919], [5.609, 8.139, 7.005], [0.019, 7.009, 10.006], [2.268, 9.375, 5.824], [1.146, 2.967, 9.897], [5.518, 10.246, 5.415], [4.435, 4.975, 23.879], [0.167, 5.0, 20.348], [6.919, 10.224, 22.111], [8.394, 3.224, 23.498], [9.466, 6.547, 19.718], [0.354, 8.497, 20.304], [3.152, 0.536, 16.854], [1.669, 3.221, 22.113], [4.437, 8.473, 23.876], [6.916, 3.225, 22.116], [9.642, 3.232, 21.911], [4.437, 1.474, 23.876], [10.014, 9.258, 11.736], [5.804, 4.975, 22.406], [4.394, 10.226, 21.919], [8.392, 4.911, 19.018], [0.928, 1.849, 16.213], [1.669, 6.72, 22.115], [1.995, 1.469, 23.926], [9.689, 1.476, 23.864], [5.636, 1.429, 20.337], [0.556, 4.971, 22.398], [2.795, 6.278, 18.886], [7.249, 8.475, 23.927], [1.994, 4.968, 23.928], [0.344, 1.4, 20.164], [8.229, 2.948, 16.781], [3.117, 1.189, 19.533], [4.382, 2.455, 16.259], [0.559, 8.47, 22.395], [4.391, 6.726, 21.92], [5.282, 4.988, 20.25], [3.268, 8.678, 19.716], [3.062, 3.145, 17.773], [7.2, 1.411, 17.797], [3.627, 9.265, 14.736], [4.524, 6.796, 19.785], [0.559, 1.47, 22.395], [7.25, 1.473, 23.926], [5.727, 8.48, 20.234], [8.378, 1.614, 19.447], [9.635, 10.209, 19.636], [1.603, 1.549, 18.23], [1.995, 8.472, 23.926], [9.809, 2.913, 14.359], [6.918, 6.724, 22.116], [1.672, 10.221, 22.11], [1.621, 8.086, 18.742], [0.339, 3.165, 18.32], [2.536, 8.143, 16.883], [9.688, 4.976, 23.872], [7.842, 2.278, 14.604], [9.689, 8.472, 23.867], [8.395, 6.722, 23.499], [4.389, 3.229, 21.921], [9.642, 6.725, 21.91], [7.247, 4.974, 23.929], [3.14, 3.22, 23.505], [8.396, 10.222, 23.496], [5.806, 1.473, 22.404], [9.645, 10.224, 21.91], [3.142, 10.22, 23.502], [8.392, 8.359, 19.689], [9.551, 3.31, 19.786], [1.257, 5.131, 15.983], [0.301, 1.187, 14.457], [3.141, 6.72, 23.505], [5.807, 8.474, 22.404], [4.538, 10.279, 19.814], [5.751, 6.733, 18.154], [0.043, 6.985, 18.157], [6.964, 8.484, 18.29], [4.784, 1.407, 12.434], [0.716, 10.064, 18.245], [4.771, 4.432, 16.194], [5.822, 2.919, 18.056], [6.716, 4.804, 17.179], [7.222, 4.293, 14.717], [9.315, 8.991, 15.982], [7.913, 7.65, 16.815], [7.698, 2.168, 12.6], [6.028, 6.38, 13.382], [4.409, 3.059, 19.722], [8.443, 10.147, 17.788], [10.349, 3.743, 16.301], [4.175, 9.373, 11.996], [6.21, 1.59, 15.781], [2.405, 9.143, 12.871], [5.829, 10.248, 18.169], [1.788, 7.414, 12.091], [2.63, 9.599, 15.976], [6.353, 4.851, 13.229], [2.939, 5.33, 16.966], [9.013, 0.554, 15.024]]}, "structure_after_r2SCAN": {"cell_angstrom": [10.5, 10.5, 29.0], "elements": "O Si O O Si Si O O O O O Si O Si O Si O O Si O O O O Si Si O Si O Si O Si O O O Si Si O O Si O O O Si O Si O Si Si Si O O O Si Si O O O Si O O O O O O O Si O O O O O O O O O Hf Hf O O O O O O O O Hf O O O O O O O Hf O O O O O O Hf Hf O O O O Hf O Hf Hf O O O Hf Hf O O O O Hf O O O Hf O Hf O O O Hf Hf Hf O Hf O Hf O Hf Hf Hf Hf O O Hf O O O O Lu O Lu O O O Lu O Lu O O Lu O O V V Lu O", "tags": "1000001100100110001011011011110010101011100100010011000011100010000010102122111222221221122212122111122111111221111212211121222222222211112211111111111111111111111111", "positions_angstrom": [[8.402, 9.377, 9.484], [5.124, 1.172, 6.093], [5.323, 3.706, 8.431], [8.865, 1.651, 5.796], [7.66, 2.62, 6.314], [10.136, 1.412, 6.766], [7.194, 4.568, 11.503], [3.997, 0.6, 10.028], [8.237, 4.099, 6.062], [4.528, 6.225, 8.437], [9.806, 6.633, 12.381], [8.641, 9.618, 7.923], [7.549, 8.554, 5.071], [4.004, 2.621, 12.885], [2.774, 3.022, 11.945], [0.167, 6.698, 8.457], [8.772, 8.165, 7.221], [3.753, 8.69, 8.898], [2.996, 10.067, 9.272], [9.89, 0.076, 7.644], [8.972, 3.199, 10.184], [3.449, 2.333, 14.378], [0.75, 8.021, 7.66], [0.625, 6.474, 11.452], [0.428, 10.432, 11.052], [2.434, 0.303, 7.956], [7.157, 8.901, 10.422], [7.74, 8.144, 11.705], [2.11, 3.866, 10.742], [3.291, 4.425, 9.822], [5.025, 7.752, 8.481], [9.002, 6.321, 5.252], [6.437, 2.263, 10.197], [10.246, 2.674, 7.794], [9.132, 8.107, 12.513], [6.013, 2.256, 8.628], [9.029, 8.397, 14.064], [3.163, 4.462, 7.033], [10.209, 2.454, 9.458], [1.096, 4.943, 11.355], [6.401, 10.248, 10.878], [3.552, 1.296, 5.712], [1.809, 5.321, 6.731], [1.15, 0.578, 12.395], [9.44, 5.14, 6.28], [1.423, 5.681, 8.284], [2.34, 0.419, 6.347], [7.605, 3.029, 11.068], [8.935, 7.883, 5.612], [7.305, 10.165, 7.198], [1.726, 9.764, 10.294], [1.29, 9.798, 14.865], [4.047, 4.688, 8.425], [1.264, 8.144, 6.111], [5.156, 1.198, 7.73], [0.493, 4.634, 6.011], [6.195, 7.928, 9.572], [4.889, 0.106, 11.32], [10.118, 0.943, 10.118], [9.471, 5.82, 7.758], [0.996, 1.225, 5.941], [10.416, 8.448, 5.208], [5.039, 3.859, 13.05], [2.024, 6.709, 5.865], [6.22, 2.295, 5.602], [6.49, 9.203, 6.15], [7.465, 2.416, 7.919], [5.609, 8.139, 7.005], [0.024, 7.001, 10.006], [2.268, 9.375, 5.824], [1.192, 2.888, 9.865], [5.518, 10.246, 5.415], [4.463, 5.115, 23.44], [0.178, 5.174, 19.897], [6.948, 10.363, 21.672], [8.422, 3.364, 23.059], [9.5, 6.724, 19.252], [0.377, 8.571, 19.869], [3.294, 0.604, 16.695], [1.698, 3.36, 21.673], [4.465, 8.612, 23.436], [6.945, 3.365, 21.676], [9.67, 3.372, 21.472], [4.466, 1.614, 23.437], [10.093, 9.239, 11.759], [5.833, 5.115, 21.967], [4.423, 10.366, 21.48], [8.438, 5.072, 18.563], [1.074, 1.946, 15.927], [1.698, 6.86, 21.676], [2.023, 1.608, 23.487], [9.718, 1.616, 23.425], [5.718, 1.557, 19.87], [0.584, 5.111, 21.958], [2.718, 6.418, 18.54], [7.277, 8.615, 23.488], [2.022, 5.108, 23.488], [0.404, 1.533, 19.746], [8.48, 2.874, 16.512], [3.157, 1.41, 19.248], [4.545, 2.73, 15.991], [0.587, 8.61, 21.956], [4.419, 6.866, 21.481], [5.329, 5.176, 19.825], [3.267, 8.847, 19.34], [3.184, 3.337, 17.428], [7.221, 1.553, 17.506], [3.873, 9.477, 14.479], [4.467, 6.948, 19.393], [0.588, 1.61, 21.955], [7.278, 1.613, 23.486], [5.724, 8.607, 19.804], [8.473, 1.69, 19.109], [9.671, 10.354, 19.253], [1.68, 1.7, 17.907], [2.023, 8.612, 23.487], [9.955, 2.928, 14.043], [6.947, 6.863, 21.677], [1.7, 10.361, 21.67], [1.67, 8.249, 18.326], [0.462, 3.355, 17.959], [2.747, 8.194, 16.535], [9.716, 5.116, 23.432], [7.996, 2.284, 14.445], [9.718, 8.612, 23.428], [8.424, 6.862, 23.06], [4.418, 3.369, 21.482], [9.67, 6.865, 21.471], [7.276, 5.113, 23.49], [3.168, 3.36, 23.066], [8.424, 10.362, 23.057], [5.835, 1.613, 21.965], [9.674, 10.364, 21.471], [3.17, 10.36, 23.063], [8.366, 8.449, 19.399], [9.591, 3.466, 19.332], [1.421, 5.301, 15.592], [0.393, 1.187, 14.235], [3.17, 6.86, 23.066], [5.836, 8.614, 21.965], [4.527, 10.465, 19.374], [5.592, 6.928, 17.717], [-0.025, 7.338, 17.593], [6.926, 8.601, 18.014], [4.807, 1.316, 12.392], [0.76, 10.197, 17.859], [4.909, 4.684, 15.836], [5.958, 3.13, 17.695], [6.845, 5.261, 16.781], [7.414, 4.402, 14.565], [9.477, 8.819, 15.976], [7.882, 7.455, 16.672], [7.733, 2.241, 12.479], [6.057, 6.387, 13.269], [4.493, 3.247, 19.294], [8.451, 10.133, 17.479], [10.53, 3.862, 15.898], [4.198, 9.274, 11.828], [6.306, 1.702, 15.529], [2.419, 9.113, 12.734], [5.861, 10.357, 17.784], [1.824, 7.322, 12.06], [2.849, 9.728, 15.708], [6.473, 4.879, 13.104], [3.095, 5.646, 16.549], [9.126, 0.562, 14.782]]}, "run_times": ["melt and quench of 2 cells with the learned potential PET-MAD, 64 runs (166 atoms): 2,154 to 5,784 s each on 4 vCPUs (AMD EPYC, Intel Xeon).", "r²SCAN relaxation, 128 runs (166 atoms): 105 to 1,331 s each on 16 vCPUs (AMD EPYC, Intel Xeon).", "HSE06 single point, 4 runs (166 atoms): 448 to 877 s each on 16 vCPUs (AMD EPYC, Intel Xeon)."]}